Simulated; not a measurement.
{"formula": "Y2Mn4Ga3C3", "space_group": "C2", "property": "electric field gradients and quadrupole couplings", "method": {"name": "r²SCAN", "program": "dft", "known_error": "In our tests on 74 crystals, none a known magnet or with a U, 83 quadrupole couplings lay typically 10% from the measured ones, but small ones can be far off, and in four salts with nearly degenerate d orbitals Fe's Mössbauer splittings were mostly 1.6 to 3 times too large."}, "notes": ["The gradients are for atoms at rest. Vzz is the tensor's principal value of largest size. A coupling is the size of eQVzz/h, for the isotope's tabulated quadrupole moment Q (Stone, IAEA, INDC(NDS)-0833, 2021). A site's number counts its element's sites in the structure's order.", "The gradients are those of the magnetic state, whose order, uneven filling of the orbitals or slight distortion can give a site a gradient or an asymmetry that the structure's symmetry forbids. Where it makes a site's atoms differ, the largest is given. An NQR line leaves out the hyperfine field of that order, which would split it.", "The remaining notes are on the crystal's structure and ground state.", "r²SCAN can give a metal moments that are too large, or that the real one lacks, and can choose the wrong order."], "caution": "Some of these results are doubtful; see the notes after them.", "values": {"sites": {"Y1": {"Vzz_1e21_V_per_m2": -1.4, "asymmetry": 0.73}, "Y2": {"Vzz_1e21_V_per_m2": -3.11, "asymmetry": 0.36}, "Mn1": {"Vzz_1e21_V_per_m2": -1.79, "asymmetry": 0.78, "isotope": "55Mn", "quadrupole_coupling_size_MHz": 14.3, "highest_NQR_line_MHz": 3.92}, "Mn2": {"Vzz_1e21_V_per_m2": -2.31, "asymmetry": 0.9, "isotope": "55Mn", "quadrupole_coupling_size_MHz": 18.4, "highest_NQR_line_MHz": 4.96}, "Mn3": {"Vzz_1e21_V_per_m2": -1.86, "asymmetry": 0.66, "isotope": "55Mn", "quadrupole_coupling_size_MHz": 14.9, "highest_NQR_line_MHz": 4.17}, "Mn4": {"Vzz_1e21_V_per_m2": -2.29, "asymmetry": 0.97, "isotope": "55Mn", "quadrupole_coupling_size_MHz": 18.2, "highest_NQR_line_MHz": 4.85}, "Ga1": {"Vzz_1e21_V_per_m2": 5.0, "asymmetry": 0.69, "Vzz_axis": "along a", "isotope": "69Ga", "quadrupole_coupling_size_MHz": 20.7, "highest_NQR_line_MHz": 11.1}, "Ga2": {"Vzz_1e21_V_per_m2": 4.53, "asymmetry": 0.92, "Vzz_axis": "along a", "isotope": "69Ga", "quadrupole_coupling_size_MHz": 18.7, "highest_NQR_line_MHz": 10.6}, "Ga3": {"Vzz_1e21_V_per_m2": 5.12, "asymmetry": 0.86, "Vzz_axis": "at 28° to its shortest bond (to Ga)", "isotope": "69Ga", "quadrupole_coupling_size_MHz": 21.2, "highest_NQR_line_MHz": 11.8}, "Ga4": {"Vzz_1e21_V_per_m2": -5.63, "asymmetry": 0.68, "Vzz_axis": "at 88° to its shortest bond (to Ga)", "isotope": "69Ga", "quadrupole_coupling_size_MHz": 23.3, "highest_NQR_line_MHz": 12.5}, "C1": {"Vzz_1e21_V_per_m2": 0.74, "asymmetry": 0.57}, "C2": {"Vzz_1e21_V_per_m2": 0.74, "asymmetry": 0.59}, "C3": {"Vzz_1e21_V_per_m2": 0.75, "asymmetry": 0.79}}}, "structure": {"cell": {"a": 9.285, "b": 5.351, "c": 13.516, "beta": 103.12}, "sites": [["Y", "4c", 0.0407, 0, 0.1308], ["Y", "4c", 0.0409, 0.1604, 0.6318], ["Mn", "4c", 0.107, 0.4927, 0.8227], ["Mn", "4c", 0.1105, 0.6796, 0.3244], ["Mn", "4c", 0.2285, 0.4988, 0.1775], ["Mn", "4c", 0.2322, 0.6518, 0.6755], ["Ga", "2a", 0, 0.5079, 0], ["Ga", "2b", 0, 0.6525, 0.5], ["Ga", "4c", 0.2453, 0.2432, 0.9993], ["Ga", "4c", 0.2458, 0.9177, 0.5006], ["C", "4c", 0.0863, 0.3558, 0.2468], ["C", "4c", 0.095, 0.812, 0.7528], ["C", "4c", 0.2438, 0.3222, 0.7554]], "relaxed_in": "r²SCAN", "starting_structure": "a calculated one from the Open Quantum Materials Database"}, "ground_state": {"method": "r²SCAN", "program": "dft", "energy_above_hull_meV_per_atom": 15, "magnetic_order": "ferrimagnetic", "kind_of_order_is_decided_in_this_method": false}, "notes_on_the_results": {"notes": ["By Löwdin's projections, Ga1's p orbital along the axis of Vzz holds 0.70 electrons, and the two across it 0.89 each on average; Ga3's p orbital along the axis of Vzz holds 0.70 electrons, and the two across it 0.90 each on average; Ga4's p orbital along the axis of Vzz holds 1.00 electrons, and the two across it 0.77 each on average. These counts move charge from anions to cations, so they compare only between sites with like neighbours, and to about 0.03 electron. In our tests such counts followed large changes of a gradient, but not always those of about 10%.", "At Y1, Y2, Mn1, Mn2, Mn3, Mn4, C1, C2 and C3, a coarser mesh of k-points may change the gradient by up to a quarter, or by 0.04 × 10²¹ V/m² where it is small.", "Where the asymmetry is near 1, Vzz's sign and axis say little.", "The remaining notes are on the crystal's structure and ground state.", "The crystal's relaxation began in space group C2/c with 24 atoms in the primitive cell, and didn't keep that symmetry.", "The magnetic order is undecided, since the lowest states are too close to rank with confidence.", "Against the structure on which the magnetic orders were first compared, the lowest one's relaxation shifts atoms by up to 0.11 Å."]}, "run_times": {"this_property": ["r²SCAN single point with electric field gradients, 2 runs (24 atoms, spin-polarised): 3.3 min (288 k-points) and 6.3 min (576 k-points) on 16 vCPUs (AMD EPYC).", "r²SCAN single point (24 atoms, 288 k-points, spin-polarised): 3.4 min on 16 vCPUs (AMD EPYC).", "Together these used 3.4 vCPU-hours."]}}